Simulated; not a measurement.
{"formula": "SnSb4Te7", "space_group": "P-3m1", "property": "dielectric response", "method": {"name": "r²SCAN perturbation theory for the field, and r²SCAN+rVV10 finite displacements for the vibrations, at 0 K", "program": "dft", "known_error": "In our tests against measurements, in r²SCAN, electronic permittivities were typically 5% off (81 crystals)."}, "notes": ["The remaining notes are on the crystal's structure and ground state.", "The ground state's two gaps alone don't show whether spin–orbit coupling has inverted the bands.", "Without spin–orbit coupling, a narrow gap in r²SCAN+rVV10 of a compound of Sb, Te, Hg or Tl can be too wide as well as too narrow.", "With spin–orbit coupling a gap in r²SCAN+rVV10 is usually too narrow, unless the bands are inverted, so it needn't be nearer the real one than the gap without."], "caution": "Some of these results are doubtful; see the notes after them.", "values": {"static_permittivity": null, "electronic_permittivity": null, "ionic_permittivity": null, "refractive_index": null, "principal_refractive_indices": null, "birefringence": null, "reflectance_below_the_gap": null, "electronic_polarisability_Å3_per_formula_unit": null, "static_permittivity_tensor": null, "electronic_permittivity_tensor": null, "born_charges_e": null, "infrared_active_frequencies_cm-1": null, "permittivity_that_each_adds": null, "other_optical_frequencies_cm-1": null, "highest_polar_longitudinal_frequency_cm-1": null}, "structure": {"cell": {"a": 4.316, "c": 24.254}, "sites": [["Sn", "1a", 0, 0, 0], ["Sb", "2d", "1/3", "2/3", 0.1598], ["Sb", "2d", "1/3", "2/3", 0.4191], ["Te", "1b", 0, 0, 0.5], ["Te", "2c", 0, 0, 0.2286], ["Te", "2d", "1/3", "2/3", 0.6505], ["Te", "2d", "1/3", "2/3", 0.9221]], "relaxed_in": "r²SCAN+rVV10", "starting_structure": "a calculated one from the Alexandria database"}, "ground_state": {"method": "r²SCAN+rVV10", "program": "dft", "energy_above_hull_meV_per_atom": 0, "magnetic_order": "none"}, "notes_on_the_results": {"notes": ["The numbers that follow are only as calculated, and are too unsure to count as results. In r²SCAN+rVV10 the least direct gap is only 0.29 eV, under our limit of 0.3 eV, below which the response to a field may not be converged.", "Electronic permittivity ε∞, with the ions held: 47.01 in the plane of a and b and 29.04 along c, with a mean of 41.02. Well below the gap and above the vibrations, the mean gives a refractive index of 6.405, and the birefringence is 1.468, with the lower index for a field along c. The least direct gap is only 0.29 eV in r²SCAN+rVV10, whose gaps are usually too narrow, so the electronic permittivity and the figures that grow with it may be too large. In our tests r²SCAN's ε∞ was 7% above measurement in GaAs, but 29% in Cu₂O, whose band edge has d states.", "Born charges in e, as means over directions, with their range over an element's sites: Sn +6.13, Sb +7.37 to +7.86, Te −6.28 to −4.17.", "Static permittivity, with the ions free and the cell held: 294 in the plane of a and b and 38.9 along c, with a mean of 209. Of the 168 that the ions add to the mean permittivity, 160 comes from the vibration at 54 cm⁻¹ (kinetic energy 52% Sb and 42% Te). The lowest vibration that adds 0.1 or more is at 15 cm⁻¹ (46% Te and 46% Sb), and adds 0.54. The polar vibrations' mean frequency, weighted by what each adds and taken over inverse squares, is 53 cm⁻¹.", "Optical vibrations at Γ, without the longitudinal shift, run from 15 to 170 cm⁻¹, and number 33. The lowest optical vibration's kinetic energy is 46% Te and 46% Sb, and the highest one's 63% Sb and 37% Te. With the field that a long polar wave brings, the polar vibrations reach 165 cm⁻¹ at most, so the highest frequency is still the 170 of one that isn't polar.", "The lowest frequency is too near zero to tell whether the crystal would distort, since for such a vibration a real one under 20 cm⁻¹ can't be told from an imaginary one.", "Spin–orbit coupling more than halves the gap in r²SCAN+rVV10, so these values, which leave it out, may be far off.", "The remaining notes are on the crystal's structure and ground state.", "Learned potentials relaxed some other structures of this formula and put them higher, and DFT didn't calculate them, so one may still be lower."]}, "run_times": {"this_property": ["r²SCAN+rVV10 finite-difference Γ-point phonons with their ground state, 2 runs (12 atoms): 2.6 min (144 k-points) and 6.4 min (441 k-points) on 16 vCPUs.", "r²SCAN DFPT permittivity and Born charges with their ground state (12 atoms, 144 k-points, 441-point k-mesh for the density and further k-points of its own for the field's response): 5.1 min on 16 vCPUs (Intel Xeon).", "Together these used 3.8 vCPU-hours."]}}